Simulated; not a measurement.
{"formula": "YMnO3", "space_group": "P2_1/m", "property": "band gap and magnetic moments under pressure", "method": {"name": "r²SCAN+U (U = 1.7 eV on Mn), from cells of slightly less and more volume with the shape and atoms relaxed, at 0 K", "program": "dft", "known_error": "In our tests of r²SCAN on nine mostly stiff crystals without moments, the gap's dE/d ln V was on average 1.0 eV from the measured one and its dE/dP 7 meV per GPa, though a soft crystal's error per GPa can be many times that, and those tests say nothing of a magnet's slopes."}, "notes": ["The remaining notes are on the crystal's structure and ground state.", "In our tests on oxides, the gap in r²SCAN with a U missed measured ones by 0.5 eV on average, and was about as often too wide as too narrow.", "r²SCAN+U can choose the wrong magnetic order, or give one to a crystal that really has none."], "caution": "Some of these results are doubtful; see the notes after them.", "structure": {"cell": {"a": 5.792, "b": 3.716, "c": 6.079, "beta": 103.9}, "sites": [["Y", "2e", 0.0403, 0.25, 0.2543], ["Mn", "2e", 0.4932, 0.25, 0.716], ["O", "2e", 0.1579, 0.25, 0.6443], ["O", "2e", 0.4709, 0.25, 0.333], ["O", "2e", 0.8121, 0.25, 0.8939]], "relaxed_in": "r²SCAN+U (U = 1.7 eV on Mn)", "starting_structure": "a calculated one from the Alexandria database"}, "values": {"gap_slope_with_pressure_meV_per_GPa": null, "gap_slope_with_log_volume_eV": null, "least_direct_gap_slope_with_log_volume_eV": -1.56, "log_moment_slope_with_log_volume": 0.12, "hydrostatic_bulk_modulus_GPa": 110}, "ground_state": {"method": "r²SCAN+U", "program": "dft", "energy_above_hull_meV_per_atom": 41, "band_gap_eV": 2.12, "magnetic_order": "antiferromagnetic"}, "notes_on_the_results": {"notes": ["With 2% less and more volume (steps of 0.02 in ln V), and the shape and atoms relaxed, in the same magnetic order, the pressure changes by +2.23 and −2.17 GPa, which is a bulk modulus of 110 GPa. Each 1% of volume changes a by 0.41%, b by 0.16% and c by 0.58%, and the angles too.", "The r²SCAN+U gap changes by +70 meV when squeezed and by −80 meV when stretched. Those make no single slope, as the bottom of the conduction bands moves to another k-point when stretched. The squeezed side alone gives a dE/d ln V of −3.50 eV and the stretched side −3.99, and neither counts as a result.", "The least direct gap changes by +31 meV when squeezed and by −31 meV when stretched, so its dE/d ln V is −1.56 eV and its dE/dP is 14.2 meV per GPa.", "The integral of the spin density's size, which is 0.83 μB per atom, changes by −0.22% when squeezed and by +0.25% when stretched, so d ln m/d ln V is 0.12.", "The remaining notes are on the crystal's structure and ground state.", "The crystal lies 41 meV per atom above another structure of this formula, a measured one (COD 2011820) in space group P6_3cm."]}, "run_times": {"this_property": ["r²SCAN+U relaxation in a fixed cell, 7 runs (10 atoms, 300 k-points, spin-polarised): from 31 s (2 steps) to 81 s (5 steps) on 16 vCPUs (Intel Xeon), summing to 6.7 min.", "r²SCAN+U single point with band energies, 3 runs (10 atoms, 300 k-points, spin-polarised): from 18 s (bands at 72 k-points) to 31 s (bands at 73 k-points) on 16 vCPUs (Intel Xeon), summing to 72 s.", "Together these used 2.1 vCPU-hours."]}}